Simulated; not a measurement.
{"material": "amorphous Sc₀.₇Hf₀.₃O₁.₆₅ on GaN", "family": "amorphous insulators on GaN and silicon carbide", "design": {"channel": "GaN", "host": "Sc", "guest": "Hf", "share": 0.3, "nitrogen": 0}, "what": "one cell of amorphous Sc₀.₇Hf₀.₃O₁.₆₅", "formula": "Hf12Sc28O66", "method": "Quenched from the melt with the learned potential PET-MAD, which also gave the vibrations, and relaxed with its cell in r²SCAN (our DFT code). The gap with vibrations is from one snapshot, so its difference from the gap at rest is noisy. A gap is at Γ. It passes over one filled level for every 20 anions, and up to as many empty ones that are spread over fewer than ten atoms. Our DFT code is version 0.2.0, and VASP is version 6.6.1, in our patched build r10. PET-MAD gives forces in two ways, as the gradient of its energy and by a quicker direct prediction, which needn't agree with it. This cell was quenched with the gradient, and the glasses in the method's own check against measurements with the direct forces. The optical permittivity is from r²SCAN in VASP.", "check_against_measurements": {"summary": "Barriers for holes were compared with 18 photoemission values from three groups, mostly of simple oxides on GaN. A change of insulator within one group's values was 0.63 eV off, against 1.03 eV for predicting no change, but among the metal oxides alone it was hardly better than predicting no change. Barriers for electrons failed the same check (1.6 eV off, no better than no change), and oxynitrides, the interface's own dipole and the other properties are unchecked.", "properties": {"barrier for holes": {"bar": "missed, with an error in a change of 0.63 eV, where 0.5 was allowed and predicting no change gives 1.03", "least_change_taken_as_resolved": "0.65 eV"}}, "failed": {"barrier for electrons": "an error in a change of 1.63 eV, against a bar of 0.50 and 1.60 for predicting no change"}}, "known_limit": "Against 12 measured cases on GaN and SiC, ten of this method's conduction edges were within about 0.8 eV, as often high as low. MgO's was about 3 eV too low, and that of an oxide of Al and Ti 1.5 eV too high. So a change in the barrier for electrons between insulators was no better than predicting none.", "caveats": ["By our own rule, a cell is partly crystallised if its cations' strongest Bragg peak is over half a perfect crystal's. Glassy ones have 0.15 to 0.4 of it, and some lie between.", "The hybrid's gaps of these glasses can miss those of real films by about 2 eV either way. Silica's is 9.9 eV against a measured 8.9 (Afanas'ev and Stesmans, 2000), and MgO's barriers on GaN are 2.3 eV for holes and 0.1 for electrons, against a measured 1.2 and 2.8 (Supardan and colleagues, 2019)."], "quench_ps": 14.4, "partly_crystallised": false, "density_g_cm3": 5.723, "optical_permittivity_zz": 4.263, "gap_ev": {"r2scan": 4.445, "hse06": 5.626, "dielectric_dependent_pbe0": 6.235, "dielectric_dependent_pbe0_with_vibrations": 5.959}, "cations": {"Hf": {"anions_around": 6.417, "median_bond_angstrom": 2.112}, "Sc": {"anions_around": 6.214, "median_bond_angstrom": 2.127}}, "largest_force_left_ev_angstrom": 0.031, "structure_from_learned_potential": {"lattice_angstrom": [[10.947, 0.0, 0.0], [0.0, 10.947, 0.0], [0.0, 0.0, 10.947]], "sites_fractional": [["O", 0.4538, 0.0785, 0.1001], ["Hf", 0.9322, 0.5096, 0.8068], ["Sc", 0.2269, 0.3442, 0.3959], ["Sc", 0.3975, 0.8005, 0.4047], ["Hf", 0.7535, 0.0594, 0.4693], ["Hf", 0.0945, 0.7469, 0.8756], ["O", 0.0389, 0.8785, 0.5979], ["O", 0.3853, 0.1912, 0.4155], ["O", 0.6502, 0.026, 0.6334], ["O", 0.2536, 0.7197, 0.763], ["O", 0.5763, 0.4195, 0.3977], ["O", 0.3843, 0.2462, 0.9385], ["Sc", 0.6428, 0.4716, 0.7768], ["Sc", 0.3923, 0.4352, 0.9209], ["O", 0.7651, 0.5854, 0.8643], ["Sc", 0.238, 0.0649, 0.4412], ["Hf", 0.2787, 0.2142, 0.0884], ["Sc", 0.1808, 0.6188, 0.389], ["Hf", 0.7511, 0.1187, 0.7672], ["Sc", 0.2329, 0.8332, 0.6159], ["O", 0.8045, 0.5006, 0.6482], ["O", 0.3859, 0.2257, 0.681], ["O", 0.777, 0.6091, 0.3645], ["O", 0.585, 0.3955, 0.9297], ["O", 0.1481, 0.2231, 0.5258], ["Hf", 0.6907, 0.5266, 0.4998], ["Sc", 0.3266, 0.0922, 0.7837], ["O", 0.6288, 0.1208, 0.9019], ["O", 0.0613, 0.5555, 0.9338], ["Sc", 0.8856, 0.7764, 0.624], ["O", 0.2119, 0.0428, 0.0573], ["O", 0.6979, 0.9158, 0.036], ["Sc", 0.7241, 0.7849, 0.3682], ["O", 0.2142, 0.8645, 0.4355], ["O", 0.8189, 0.3891, 0.4403], ["Sc", 0.8794, 0.3227, 0.6008], ["O", 0.3141, 0.7205, 0.2512], ["Sc", 0.7351, 0.2921, 0.2958], ["Sc", 0.534, 0.9701, 0.9725], ["O", 0.8464, 0.1327, 0.3259], ["O", 0.0913, 0.461, 0.4266], ["O", 0.6876, 0.7175, 0.5651], ["O", 0.3094, 0.4867, 0.2972], ["Sc", 0.9369, 0.51, 0.3329], ["Sc", 0.0476, 0.0421, 0.6872], ["O", 0.4455, 0.5554, 0.0918], ["O", 0.8753, 0.1333, 0.5953], ["O", 0.685, 0.6725, 0.0724], ["O", 0.6538, 0.3928, 0.1624], ["Sc", 0.4785, 0.2972, 0.5375], ["O", 0.194, 0.2225, 0.2599], ["O", 0.0077, 0.6856, 0.3963], ["O", 0.2725, 0.4485, 0.7804], ["O", 0.2425, 0.417, 0.0504], ["O", 0.9406, 0.775, 0.9811], ["O", 0.2388, 0.0167, 0.6284], ["O", 0.9384, 0.0573, 0.1056], ["Sc", 0.5323, 0.7127, 0.1491], ["O", 0.545, 0.4757, 0.6212], ["Sc", 0.0277, 0.8714, 0.384], ["Sc", 0.2669, 0.8869, 0.152], ["O", 0.6614, 0.1563, 0.1782], ["O", 0.9406, 0.3372, 0.2289], ["O", 0.8508, 0.8417, 0.245], ["Sc", 0.566, 0.2404, 0.0372], ["O", 0.8347, 0.8923, 0.4784], ["O", 0.4634, 0.5852, 0.8218], ["O", 0.9905, 0.6725, 0.7374], ["O", 0.4464, 0.8435, 0.582], ["O", 0.7322, 0.2918, 0.7196], ["O", 0.0992, 0.8386, 0.2056], ["Hf", 0.5025, 0.1044, 0.2858], ["Sc", 0.4841, 0.441, 0.245], ["Sc", 0.3949, 0.756, 0.881], ["Sc", 0.7762, 0.0007, 0.1739], ["O", 0.3742, 0.9696, 0.3075], ["O", 0.8874, 0.5472, 0.1445], ["O", 0.6428, 0.9673, 0.3343], ["O", 0.2332, 0.7286, 0.0065], ["O", 0.4363, 0.8307, 0.0558], ["O", 0.9184, 0.0942, 0.8278], ["O", 0.0205, 0.3802, 0.7038], ["O", 0.0709, 0.048, 0.3639], ["O", 0.5513, 0.7229, 0.3293], ["Sc", 0.0497, 0.0752, 0.9572], ["Hf", 0.2625, 0.5872, 0.1307], ["Hf", 0.6056, 0.8485, 0.671], ["Sc", 0.7564, 0.7754, 0.9274], ["O", 0.1572, 0.171, 0.7964], ["O", 0.3192, 0.4049, 0.548], ["O", 0.4356, 0.2776, 0.1891], ["O", 0.7907, 0.8597, 0.7504], ["O", 0.885, 0.3965, 0.9527], ["O", 0.4044, 0.9425, 0.8381], ["Hf", 0.2023, 0.3117, 0.6793], ["Hf", 0.0255, 0.4242, 0.069], ["O", 0.6248, 0.1915, 0.4265], ["O", 0.0836, 0.242, 0.0517], ["Hf", 0.0141, 0.1652, 0.2329], ["Sc", 0.3635, 0.5564, 0.6611], ["Sc", 0.7408, 0.5008, 0.0416], ["Sc", 0.9628, 0.7276, 0.1556], ["O", 0.1006, 0.9278, 0.8385], ["O", 0.5815, 0.8008, 0.8438], ["O", 0.0956, 0.5655, 0.1993], ["O", 0.2988, 0.6642, 0.5211]]}, "structure_after_r2scan": {"lattice_angstrom": [[10.472, 0.357, 0.234], [0.357, 11.057, -0.06], [0.234, -0.06, 11.186]], "sites_fractional": [["O", 0.4497, 0.107, 0.103], ["Hf", 0.9257, 0.5125, 0.8001], ["Sc", 0.2497, 0.3152, 0.4093], ["Sc", 0.3929, 0.7977, 0.4007], ["Hf", 0.7697, 0.0624, 0.4644], ["Hf", 0.0971, 0.7232, 0.9029], ["O", 0.0331, 0.907, 0.6823], ["O", 0.3782, 0.1567, 0.4446], ["O", 0.6419, 0.0431, 0.6168], ["O", 0.2464, 0.7208, 0.7552], ["O", 0.5879, 0.4333, 0.4025], ["O", 0.39, 0.3009, 0.9896], ["Sc", 0.6374, 0.4701, 0.7743], ["Sc", 0.3868, 0.4793, 0.945], ["O", 0.749, 0.589, 0.8619], ["Sc", 0.2263, 0.0364, 0.397], ["Hf", 0.282, 0.2281, 0.1136], ["Sc", 0.1764, 0.5762, 0.4567], ["Hf", 0.7478, 0.1197, 0.7571], ["Sc", 0.1928, 0.8204, 0.6057], ["O", 0.8103, 0.4875, 0.6462], ["O", 0.4067, 0.2341, 0.6671], ["O", 0.8083, 0.6213, 0.3767], ["O", 0.5902, 0.4104, 0.9367], ["O", 0.1305, 0.2254, 0.5467], ["Hf", 0.704, 0.535, 0.5032], ["Sc", 0.3934, 0.0565, 0.6295], ["O", 0.6346, 0.1283, 0.9049], ["O", 0.0467, 0.5448, 0.9379], ["Sc", 0.9051, 0.7967, 0.6401], ["O", 0.2039, 0.0616, 0.088], ["O", 0.6638, 0.9151, 0.0426], ["Sc", 0.7192, 0.7926, 0.3812], ["O", 0.2021, 0.8545, 0.4251], ["O", 0.8251, 0.3887, 0.429], ["Sc", 0.9559, 0.3325, 0.5538], ["O", 0.3204, 0.7497, 0.2277], ["Sc", 0.7438, 0.289, 0.2884], ["Sc", 0.5118, 0.9924, 0.9605], ["O", 0.8651, 0.12, 0.3161], ["O", 0.0703, 0.4261, 0.4343], ["O", 0.6872, 0.7263, 0.5678], ["O", 0.2974, 0.5033, 0.3226], ["Sc", 0.9414, 0.4893, 0.3163], ["Sc", 0.0546, 0.0862, 0.6647], ["O", 0.4433, 0.5607, 0.1193], ["O", 0.8812, 0.1498, 0.5814], ["O", 0.6937, 0.6793, 0.0787], ["O", 0.6498, 0.3879, 0.1615], ["Sc", 0.5455, 0.3014, 0.5652], ["O", 0.1781, 0.201, 0.2856], ["O", 0.0495, 0.7165, 0.5257], ["O", 0.2803, 0.4439, 0.8], ["O", 0.1933, 0.4286, 0.115], ["O", 0.9145, 0.7825, 0.9675], ["O", 0.2251, 0.0053, 0.5858], ["O", 0.9322, 0.0484, 0.074], ["Sc", 0.5108, 0.7328, 0.145], ["O", 0.545, 0.4856, 0.6179], ["Sc", 0.0254, 0.8178, 0.3643], ["Sc", 0.2267, 0.8855, 0.1161], ["O", 0.6637, 0.1562, 0.1805], ["O", 0.9345, 0.3185, 0.2106], ["O", 0.8565, 0.836, 0.2478], ["Sc", 0.5752, 0.252, 0.037], ["O", 0.8599, 0.892, 0.4769], ["O", 0.4675, 0.5866, 0.8184], ["O", 0.9822, 0.676, 0.7584], ["O", 0.4621, 0.887, 0.5476], ["O", 0.6729, 0.2843, 0.6992], ["O", 0.0979, 0.7414, 0.1078], ["Hf", 0.503, 0.1059, 0.2963], ["Sc", 0.4808, 0.4507, 0.2627], ["Sc", 0.3816, 0.7597, 0.873], ["Sc", 0.7726, 0.9942, 0.1618], ["O", 0.3838, 0.9687, 0.3022], ["O", 0.8922, 0.5305, 0.1421], ["O", 0.654, 0.9736, 0.3381], ["O", 0.2727, 0.6447, 0.9799], ["O", 0.41, 0.8513, 0.031], ["O", 0.9249, 0.1074, 0.815], ["O", 0.0349, 0.3839, 0.7076], ["O", 0.0875, 0.9742, 0.2778], ["O", 0.5584, 0.7273, 0.3176], ["Sc", 0.0746, 0.0686, 0.9334], ["Hf", 0.2311, 0.6046, 0.1683], ["Hf", 0.5971, 0.8657, 0.6768], ["Sc", 0.7351, 0.7781, 0.9189], ["O", 0.1732, 0.1541, 0.7881], ["O", 0.28, 0.4279, 0.5599], ["O", 0.4094, 0.2845, 0.2513], ["O", 0.7671, 0.8979, 0.7552], ["O", 0.8677, 0.3916, 0.9359], ["O", 0.4452, 0.9713, 0.7815], ["Hf", 0.2241, 0.3088, 0.7037], ["Hf", 0.0114, 0.4022, 0.0497], ["O", 0.6329, 0.1982, 0.4211], ["O", 0.0915, 0.234, 0.0329], ["Hf", 0.0214, 0.1353, 0.2001], ["Sc", 0.3588, 0.5588, 0.6719], ["Sc", 0.7212, 0.5008, 0.0335], ["Sc", 0.9061, 0.7098, 0.1273], ["O", 0.1656, 0.8904, 0.9338], ["O", 0.5689, 0.7866, 0.835], ["O", 0.0735, 0.632, 0.3012], ["O", 0.3217, 0.6709, 0.5269]]}, "run_times": ["r²SCAN and HSE06 on the channel's crystal in our DFT code (4 atoms): 11 s on 16 vCPUs (Intel Xeon).", "melt and quench of the insulator on the channel with PET-MAD, 10 runs (283 atoms): 889 to 1,781 s each on 16 vCPUs (AMD EPYC, Intel Xeon).", "r²SCAN relaxation of the stack in our DFT code, 10 runs (373 atoms): 397 to 949 s each on 16 vCPUs (AMD EPYC, Intel Xeon).", "melt, quench and vibrations of the glass with PET-MAD, on its energy's gradient, 6 runs (106 atoms): 1,701 to 3,241 s each on 4 vCPUs (AMD EPYC, Intel Xeon).", "r²SCAN relaxation of the glass in our DFT code, 6 runs (106 atoms): 97 to 909 s each on 16 vCPUs (AMD EPYC, Intel Xeon).", "levels of the glass in our DFT code, once with HSE06 and twice with dielectric-dependent PBE0, 6 runs (106 atoms): 314 to 906 s each on 16 vCPUs (AMD EPYC, Intel Xeon)."]}